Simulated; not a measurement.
{"formula": "As2Se3", "space_group": "P2_1/c", "property": "a dopant's or impurity's charge states, levels and formation energy", "of": {"defect": "Cu on As's site", "site": ["As", "4e", 0.108, 0.1757, 0.4892]}, "series": ["Guests on As's site in As2Se3 (P2_1/c)", "Cu on As's site in different crystals"], "results": {"r²SCAN+rVV10": {"method": {"name": "r²SCAN+rVV10 supercell at one k-point, searched from several starting structures in PBEsol, corrected for its size, and set against HSE06's band edges, with the energies of the states that are stable or nearly so from a larger supercell of 120 atoms at four k-points", "program": "VASP 6.6.1 for the supercells and the alignment of the band edges, and our DFT code for the host's permittivities, gap in HSE06 and competing phases, with our own scripts for the search, the relaxations and the size correction", "known_error": "As it's run here, against 45 measured levels of 3d metals on a site (19 in Si or Ge), this method was 0.21 eV off on average, or 17% of the gap (101% at worst), and mostly too high, where guessing mid-gap is 24% off. Any that it didn't find in the gap (8) count as at its edge. That missed our pass mark, since it often mistook the change from one guest to another. As it's run here, 30 levels of 3d metals were 0.19 eV from measured ones on average, or 22% of their mean depth, and mostly too high. Any that it didn't find in the gap (1) count as at its edge. The tests of the method as it's run here weren't blind: the calculation, and our rules for which values count, were refined after results on those cases had been seen, though nothing was fitted to them. With earlier builds and no larger supercell, a blind test passed our mark on 28 levels of Ti to Cu, nearly all in tetrahedral semiconductors, whose depths were 0.18 eV from measured ones on average (21% of the mean depth), though both in gaps of over 3.5 eV were 0.8 eV too high. Localised holes have come out as much as 0.8 eV too deep, which for Zn in Ga₂O₃ was 108% of the measured depth. Formation energies were checked only for 8 interstitial 3d metals in Si, and were 0.43 eV (16%) from measured ones on average, and mostly too low.", "formation_energies": "They are VASP's, all raised by 0.02 eV, which is our DFT code's difference from it on single points at a charge of −2, each with its own elements. That is because VASP's PAW files here are lighter."}, "values": {"host_band_gap_in_HSE06_eV": 2.0, "stable_charges": [2, 0, -1, -2], "transition_levels": [{"charges": "+2/0", "above_valence_band_eV": 0.4, "below_conduction_band_eV": 1.6}, {"charges": "0/-1", "above_valence_band_eV": null, "below_conduction_band_eV": null}, {"charges": "-1/-2", "rests_on": "the carrier's orbital in the distorted cell without it, which avoids self-interaction", "above_valence_band_eV": 1.4, "below_conduction_band_eV": 0.6, "kind": "hole localised at the defect"}], "formation_energy_with_fermi_level_at_valence_band_top_eV": {"+3": 1.52, "+2": 0.6, "+1": 1.14, "0": 1.4, "-1": 2.03, "-2": 3.43, "-4": 8.41}, "formation_energy_with_fermi_level_in_mid_gap_eV": 1.03, "growth_for_these_energies": {"favours_the_defect": "most", "chemical_potentials_from_elements_at_0_K_eV": {"As": -0.34}, "in_equilibrium_with": ["elemental Se", "solid Cu₉As₄Se₁₂ (structure from our own calculations)"]}, "unpaired_electrons": {"+2": 0, "0": 0, "-1": 1, "-2": 0}}, "bader_charges": {"method": "Bader's partition of r²SCAN+rVV10's density in our DFT code, on VASP's structures and spins, in units of e. They are usually much smaller than formal charges.", "by_the_cell's_charge": {"+2": {"atom_that_it_replaces": 0.53, "nearest_neighbours": [{"element": "As", "count": 1, "mean_charge": 0.56, "in_the_perfect_crystal": 0.53}, {"element": "Se", "count": 4, "mean_charge": -0.3, "in_the_perfect_crystal": -0.37}]}, "0": {"guest": 0.46, "atom_that_it_replaces": 0.53, "nearest_neighbours": [{"element": "Se", "count": 3, "mean_charge": -0.37, "in_the_perfect_crystal": -0.36}]}, "−2": {"guest": 0.37, "atom_that_it_replaces": 0.53, "nearest_neighbours": [{"element": "As", "count": 1, "mean_charge": 0.5, "in_the_perfect_crystal": 0.55}, {"element": "Se", "count": 3, "mean_charge": -0.53, "in_the_perfect_crystal": -0.36}]}}}, "second_code": {"method": "Our DFT code repeated the stable states in r²SCAN+rVV10 as single points on VASP's structures and spins, with its own PAW files and its own energies of the elements. It then searched each for a lower electronic state, with the spin free and the atoms held. The structures, the band edges, any change in a larger supercell and any hydrogen-like estimate are taken from the first calculation, so those aren't checked. For a localised carrier only the closed shell at its structure was repeated, since its energy is taken from that.", "levels_above_valence_band": {"(+2/0)": {"VASP_eV": 0.4, "dft_eV": 0.4, "difference_as_percent_of_the_gap": -0.2}, "(−1/−2)": {"VASP_eV": 1.4, "dft_eV": 1.42, "difference_as_percent_of_the_gap": 0.9}}, "formation_energy_from_the_elements_in_mid_gap": {"VASP_eV": 0.91, "dft_eV": 0.93, "difference_as_percent": 2.3}, "search_by_charge": {"+2": "It found no state more than 0.05 eV lower.", "0": "It found no state more than 0.05 eV lower.", "−2": "It found no state more than 0.05 eV lower."}}}, "HSE06": {"method": {"name": "HSE06 supercell at one k-point, with the atoms relaxed from where r²SCAN+rVV10 left them after a search in PBEsol, and also from where the other hybrid did, and corrected for its size, with r²SCAN+rVV10's changes of energy in a larger supercell of 120 atoms at four k-points", "program": "Our DFT code, after the semilocal runs in VASP 6.6.1, with our own scripts for the search, the relaxations and the size correction", "known_error": "As it's run here, against 45 measured levels of 3d metals on a site (19 in Si or Ge), this method was 0.18 eV off on average, or 16% of the gap (101% at worst), where guessing mid-gap is 24% off. Any that it didn't find in the gap (7) count as at its edge. That missed our pass mark, since it often mistook the change from one guest to another. As it's run here, 30 levels of 3d metals were 0.18 eV from measured ones on average, or 21% of their mean depth. Any that it didn't find in the gap (5) count as at its edge. The tests of the method as it's run here weren't blind: the calculation, and our rules for which values count, were refined after results on those cases had been seen, though nothing was fitted to them. It usually binds a localised hole less deeply than the study in r²SCAN does."}, "values": {"host_band_gap_eV": 2.04, "stable_charges": [2, -1, -2], "further_charges_may_be_stable": true, "transition_levels": [{"charges": "+2/-1", "above_valence_band_eV": 0.6, "below_conduction_band_eV": 1.44}, {"charges": "-1/-2", "above_valence_band_eV": 1.38, "below_conduction_band_eV": 0.66}], "capture_of_a_carrier": {"charge_before": -1, "captures": "electron", "zero_phonon_line_eV": 0.66, "relaxation_energy_eV": 0.27, "mean_phonon_energy_meV": 18, "huang_rhys_factor": 14.6, "classical_barrier_to_nonradiative_capture_eV": 0.14, "emission_peak_if_radiative_eV": 0.39, "emission_width_at_300_K_eV": 0.28}}}, "DD-RSH-CAM": {"method": {"name": "DD-RSH-CAM supercell at one k-point, with the atoms relaxed from where r²SCAN+rVV10 left them after a search in PBEsol, and also from where the other hybrid did, and corrected for its size, with r²SCAN+rVV10's changes of energy in a larger supercell of 120 atoms at four k-points", "program": "Our DFT code, after the semilocal runs in VASP 6.6.1, with our own scripts for the search, the relaxations and the size correction", "known_error": "As it's run here, against 42 measured levels of 3d metals on a site (19 in Si or Ge), this method was 0.23 eV off on average, or 19% of the gap (89% at worst), where guessing mid-gap is 24% off. Any that it didn't find in the gap (7) count as at its edge. That missed our pass mark, since it often mistook the change from one guest to another. It gave no value for 3 more. As it's run here, 27 levels of 3d metals were 0.44 eV from measured ones on average, or 51% of their mean depth. We count that as a miss. Any that it didn't find in the gap (7) count as at its edge. It gave no value for 3 more, which may be the harder ones. The tests of the method as it's run here weren't blind: the calculation, and our rules for which values count, were refined after results on those cases had been seen, though nothing was fitted to them. Localised holes have come out over 1 eV too deep, which for Li in MgO is over 150% of the measured depth."}, "values": {"host_band_gap_eV": 2.16, "stable_charges": [2, -1, -2], "transition_levels": [{"charges": "+2/-1", "above_valence_band_eV": 0.6, "below_conduction_band_eV": 1.56}, {"charges": "-1/-2", "above_valence_band_eV": 1.69, "below_conduction_band_eV": 0.47}]}}}, "formation_energy_from_the_elements_in_mid_gap": {"about": "The guest comes from its element at 0 K, and any atom that it replaces returns to its own, so no compound limits their chemical potentials. The Fermi level is in the middle of HSE06's gap, and each method has its own lowest charge there. The elements have r²SCAN's structures and magnetic orders in each method, but for weak moments and moves worth under 0.05 eV, and any change that r²SCAN found in a larger supercell is added in each. Unless it's noted otherwise, the r²SCAN and rev-vdW-DF2 values are VASP's, shifted by our DFT code's difference from it on single points in r²SCAN. The HSE06 value comes from the same code and supercells as its levels, with no dispersion forces. The rev-vdW-DF2 value comes from single points in VASP on r²SCAN's structures and spins, at each charge within 0.5 eV of the lowest in r²SCAN. HSE06's and rev-vdW-DF2's formation energies haven't been checked against measurements.", "r²SCAN+rVV10": {"program": "VASP, shifted towards our DFT code", "charge": -1, "energy_eV": 0.93}, "HSE06": {"program": "our DFT code", "charge": -1, "energy_eV": 0.82, "by_charge_with_fermi_level_at_valence_band_top_eV": {"+2": 0.04, "−1": 1.84, "−2": 3.21}}, "rev-vdW-DF2": {"no_value": "In r²SCAN the state in mid-gap has a localised carrier that this functional isn't expected to hold, so it wasn't run."}, "agreement": {"on_the_sign": "they agree", "spread_eV": 0.11, "spread_as_percent_of_the_mean_size": 13}}, "explaining_quantities": {"about": "These are for the first supercell, and the charges that came out stable, except those whose energy is only an estimate. Each functional relaxes from the last one's structure, and stops once it's predicted to gain under 8 meV more (16 in r²SCAN, after its first step), so distances may be a few hundredths of an Å off its own minimum, or still the last one's. One k-point can split bonds that should be equal, by as much as 6% for a soft centre in a narrow gap, and so a splitting of that size doesn't show a real distortion. A guest's move off its site may be false too. Orbitals are Kohn–Sham ones at the supercell's one k-point, which misses the band edges, and count from that functional's own valence-band top with no correction for the cell's charge, so they aren't transition levels. The nearest atoms needn't all be bonded.", "host_band_edges_on_r²SCAN+rVV10's_structure_with_the_mean_potentials_aligned": {"r²SCAN+rVV10": {"valence_band_top_eV": 0.0, "conduction_band_bottom_eV": 1.48}, "HSE06": {"valence_band_top_eV": -0.25, "conduction_band_bottom_eV": 1.75}}, "host_static_permittivity_in_r²SCAN_principal_values": [7.4, 12.0, 14.9], "r²SCAN+rVV10": {"moments_and_shares": "within VASP's atomic spheres", "nearest_atoms_of_the_replaced_atom_Å": {"Se": [2.4, 2.44, 2.46]}, "by_charge": {"+2": {"nearest_atoms_Å": {"Se": [2.36, 2.38, 2.5, 2.57], "As": [2.88]}, "guest_off_its_site_Å": 1.98, "largest_move_of_a_host_atom_Å": 1.89, "the_cell's_moment_μB": 0, "highest_filled_orbital": {"eV": -0.11, "percent_on_the_guest": 1}, "lowest_empty_orbital": {"eV": 1.11, "percent_on_the_guest": 4}}, "0": {"nearest_atoms_Å": {"Se": [2.26, 2.27, 2.35]}, "guest_off_its_site_Å": 0.94, "largest_move_of_a_host_atom_Å": 0.51, "the_cell's_moment_μB": 0, "highest_filled_orbital": {"eV": -0.1, "percent_on_the_guest": 8}, "lowest_empty_orbital": {"eV": 0.42, "percent_on_the_guest": 25}}, "-1": {"nearest_atoms_Å": {"Se": [2.3, 2.32, 2.34]}, "guest_off_its_site_Å": 0.92, "largest_move_of_a_host_atom_Å": 0.41, "percent_of_the_trapped_carrier_on_the_guest": 45}, "-2": {"nearest_atoms_Å": {"Se": [2.31, 2.35, 2.37], "As": [2.81]}, "guest_off_its_site_Å": 0.99, "largest_move_of_a_host_atom_Å": 0.35, "the_cell's_moment_μB": 0, "highest_filled_orbital": {"percent_on_the_guest": 45}, "lowest_empty_orbital": {"eV": 1.61, "percent_on_the_guest": 1}}}}, "HSE06": {"moments_and_shares": "Hirshfeld's and Voronoi's, in our DFT code", "nearest_atoms_of_the_replaced_atom_Å": {"Se": [2.38, 2.42, 2.44]}, "by_charge": {"+2": {"nearest_atoms_Å": {"Se": [2.4, 2.41, 2.54, 2.63], "As": [2.93]}, "guest_off_its_site_Å": 1.95, "largest_move_of_a_host_atom_Å": 1.85, "the_cell's_moment_μB": 0, "highest_filled_orbital": {"eV": -0.12, "percent_on_the_guest": 0}, "lowest_empty_orbital": {"eV": 1.68, "percent_on_the_guest": 4}}, "-1": {"nearest_atoms_Å": {"Se": [2.32, 2.33, 2.35]}, "guest_off_its_site_Å": 0.92, "largest_move_of_a_host_atom_Å": 0.44, "the_cell's_moment_μB": 1, "moment_on_the_guest_μB": 0.33, "highest_filled_orbital": {"eV": 0.17, "percent_on_the_guest": 10}, "lowest_empty_orbital": {"eV": 1.38, "percent_on_the_guest": 30}}, "-2": {"nearest_atoms_Å": {"Se": [2.34, 2.39, 2.4], "As": [2.85]}, "guest_off_its_site_Å": 0.94, "largest_move_of_a_host_atom_Å": 0.39, "the_cell's_moment_μB": 0, "highest_filled_orbital": {"eV": 0.63, "percent_on_the_guest": 24}, "lowest_empty_orbital": {"eV": 2.2, "percent_on_the_guest": 0}}}}, "DD-RSH-CAM": {"moments_and_shares": "Hirshfeld's and Voronoi's, in our DFT code", "nearest_atoms_of_the_replaced_atom_Å": {"Se": [2.38, 2.42, 2.44]}, "by_charge": {"+2": {"nearest_atoms_Å": {"Se": [2.45, 2.46, 2.59, 2.66], "As": [3.0]}, "guest_off_its_site_Å": 1.92, "largest_move_of_a_host_atom_Å": 1.83, "the_cell's_moment_μB": 0, "highest_filled_orbital": {"eV": -0.13, "percent_on_the_guest": 0}, "lowest_empty_orbital": {"eV": 1.85, "percent_on_the_guest": 4}}, "-1": {"nearest_atoms_Å": {"Se": [2.36, 2.37, 2.37]}, "guest_off_its_site_Å": 0.87, "largest_move_of_a_host_atom_Å": 0.43, "the_cell's_moment_μB": 1, "moment_on_the_guest_μB": 0.77, "highest_filled_orbital": {"eV": 0.02, "percent_on_the_guest": 4}, "lowest_empty_orbital": {"eV": 2.32, "percent_on_the_guest": 3}}, "-2": {"nearest_atoms_Å": {"Se": [2.38, 2.41, 2.43], "As": [2.92]}, "guest_off_its_site_Å": 0.88, "largest_move_of_a_host_atom_Å": 0.4, "the_cell's_moment_μB": 0, "highest_filled_orbital": {"eV": 0.47, "percent_on_the_guest": 14}, "lowest_empty_orbital": {"eV": 2.33, "percent_on_the_guest": 0}}}}}, "structure": {"host": {"relaxed_in": "r²SCAN+rVV10", "relaxed_by": "our DFT code", "cell": {"a": 4.322, "b": 9.996, "c": 12.807, "beta": 109.2}, "sites": [["As", "4e", 0.108, 0.1757, 0.4892], ["As", "4e", 0.3747, 0.1973, 0.7645], ["Se", "4e", 0.1281, 0.6193, 0.5974], ["Se", "4e", 0.3178, 0.0911, 0.3468], ["Se", "4e", 0.4401, 0.702, 0.3782]], "starting_structure": "a measured one from the Crystallography Open Database"}, "defect_in_r²SCAN+rVV10": {"supercell_vectors_Å": [[0.0, 9.996, 0.0], [0.104, 0.0, 12.094], [12.967, 0.0, 0.006]], "the_16_nearest_atoms_from_the_guest_by_charge_Å": {"+2": [["Se", 2.02, 1.04, -0.67], ["Se", -1.27, 1.73, 1.02], ["Se", -1.11, -0.44, -2.2], ["Se", -0.44, -2.19, 1.27], ["As", -2.79, 0.5, -0.54], ["As", 1.92, 0.58, 2.74], ["As", 0.95, -3.26, -0.45], ["As", -2.58, 0.55, 2.79], ["Se", 3.25, -0.34, -2.16], ["Se", 3.43, 1.69, 1.19], ["As", -1.05, 1.51, -3.61], ["Se", 3.57, -2.35, 1.33], ["Se", -0.93, -0.17, 4.37], ["Se", -3.33, 2.56, -1.61], ["As", -3.51, -3.07, -0.37], ["Se", 1.31, 2.7, 3.74]], "0": [["Se", 0.72, 1.02, 1.89], ["Se", 0.54, -1.36, -1.73], ["Se", -1.46, 1.58, -0.95], ["As", 1.37, 0.64, -2.75], ["As", -0.74, -0.25, 3.33], ["Se", 2.96, 1.44, -1.07], ["As", 3.58, -0.59, 0.02], ["Se", 1.03, -3.21, 1.91], ["As", -2.91, 0.65, -2.63], ["Se", -3.61, 0.5, 1.65], ["Se", -0.92, 3.71, 1.33], ["Se", -3.41, -1.48, -1.61], ["As", -1.68, -4.26, 0.23], ["Se", -1.51, -0.32, -4.37], ["As", 2.59, -4.07, 0.25], ["As", 3.63, -0.38, 3.36]], "-1": [["Se", 0.77, 1.03, 1.91], ["Se", 0.73, -1.44, -1.67], ["Se", -1.52, 1.54, -0.88], ["As", 1.35, 0.63, -2.67], ["As", -0.68, -0.15, 3.38], ["Se", 2.92, 1.54, -1.02], ["As", 3.55, -0.47, 0.09], ["Se", 0.99, -3.16, 2.07], ["As", -2.92, 0.7, -2.56], ["Se", -3.61, 0.63, 1.69], ["Se", -3.57, -1.43, -1.6], ["Se", -1.08, 3.89, 1.36], ["As", -1.79, -4.03, 0.35], ["Se", -1.53, -0.29, -4.31], ["As", 2.5, -3.97, 0.35], ["As", 3.57, -0.22, 3.4]], "-2": [["Se", -1.57, 1.49, -0.82], ["Se", 0.92, 0.78, 2.02], ["Se", 0.93, -1.69, -1.39], ["As", 1.31, 0.39, -2.45], ["Se", 2.91, 1.4, -0.88], ["As", -0.57, -0.32, 3.47], ["As", 3.53, -0.61, 0.22], ["As", -2.97, 0.64, -2.47], ["Se", -3.57, 0.53, 1.81], ["Se", 1.01, -3.3, 2.22], ["Se", -3.57, -1.52, -1.47], ["Se", -1.06, 3.75, 1.5], ["Se", -1.53, -0.41, -4.19], ["As", -1.75, -4.14, 0.51], ["As", 2.53, -4.09, 0.5], ["Se", 1.16, 4.64, -1.1]]}}}, "notes": {"on all the methods": ["Charges from +4 to −4 were calculated, in a supercell of 60 atoms whose images lie 10.0 Å apart. There, at one mean-value k-point, away from Γ, VASP relaxed 164 defect structures with PBEsol, and then, with r²SCAN+rVV10, the best at each charge that the defect held. A relaxation stops, often at its first step in the second functional, once it is predicted to gain under 4 meV more in the first or 8 meV in the second (16 after its first step), and that gain is counted. One that runs out of steps may have up to 50 meV left. The size correction (after Kumagai and Oba) uses a static permittivity of 7.4 to 14.9 by axis. Of the structures in PBEsol, 64 began from random distortions on the reported site, at charges of +3, +2, +1, 0, −1 and −2, and eight of these came to no usable end. Where PBEsol left other forms near the best there, the lowest few were relaxed in r²SCAN+rVV10 too. Last, eleven in PBEsol began from the best structure of a nearby charge. That stage, with its finds carried to nearby charges, lowered the first supercell's own state by 0.76 eV at +2, 0.06 eV at +1 and 0.20 eV at 0. Since the first supercell's size can decide between close structures, two more of them, at charges of +2 and 0, were relaxed in r²SCAN+rVV10 in a larger one too. No clearly lower state came of that. Each of two sites of As had its own search through the charges. The numbers here are for the site As1, on which the defect costs least in PBEsol at a charge of −2.", "The levels on the other site are only for information, and are from r²SCAN+rVV10's energies in the first supercell, counted from HSE06's valence-band top. On As2 it costs 0.15 eV more in mid-gap, and has (+2/0) at 0.41 eV; (0/−1) unsettled at 0.93 eV; (−1/−2) at 1.39 eV.", "Only the nearest neighbours are listed, so longer bonds may be left out.", "An element's sites are numbered in the order in which the structure lists them.", "Every value leaves out spin–orbit coupling, which in r²SCAN+rVV10 hardly changes the host's gap.", "The host was relaxed with its symmetry kept. On a coarser k-mesh that both codes took, VASP's gap with the supercell's PAW files differs from our DFT code's in HSE06 by −0.006 eV (−0.3%), and in DD-RSH-CAM by +0.011 eV (+0.5%).", "DD-RSH-CAM's share of exact exchange comes from the electronic permittivity in r²SCAN, and wasn't made self-consistent. Fitted to the screening in the random-phase approximation on r²SCAN's bands, its inverse range is 1.20 Å⁻¹.", "The search can still miss a lower structure. In 91 settled defects of a random sample, twelve further random starting structures at each charge that they held lowered the least energy at some Fermi level by over 0.1 eV in 11, in r²SCAN's first supercell. The median of those falls was 0.4 eV (17% of the gap), and the largest 1.9 eV. Counting unstable charges too, 27 of 424 states fell by over 0.1 eV. This record's values include no such further random structures.", "At a charge of +1 and 0, the stage with random starts replaced the search's earlier state, for a gain of under 0.5 eV. That earlier state may not have gone on to any larger supercell or hybrid, where it could be the lower. ", "To scale any error here, 0.1 eV is 5% of this crystal's gap in HSE06. The tests and other runs of ours that the methods' notes cite mostly used earlier builds of the programs."], "on r²SCAN+rVV10": ["Aligned by the mean electrostatic potential, HSE06's valence-band top lies 0.25 eV below r²SCAN+rVV10's, and its conduction-band bottom 0.26 eV above r²SCAN+rVV10's, whose gap is 1.48 eV with the supercell's settings. Unless it is said below, a deep level stays put while those edges move, so its depth changes by that edge's shift.", "With r²SCAN+rVV10, VASP also relaxed the states that are stable or nearly so in a larger supercell, of 120 atoms whose images lie 15.7 Å apart, and corrected them likewise. That changed their energies by −0.02 eV at +2, +0.02 eV at +1, −0.01 eV at 0, −0.01 eV at −1, 0.00 eV at −1 with the hole trapped and −0.03 eV at −2. In that cell they and the perfect crystal were last relaxed with four k-points in place of one, which by itself changed their energies by up to 0.02 eV, except that a state with a trapped or a widely spread carrier kept one, and takes that change from a state without it. The results include those changes, while the structures and the relaxation that follows a capture are the first cell's. Any other charge takes the change of the nearest one that was repeated without a trapped carrier. Counting from the valence-band top, the first cell alone gave (+2/0) at 0.40 eV; (0/−1) unsettled at 0.62 eV; (−1/−2) at 1.43 eV.", "The level (+2/0) takes more than one electron at once (negative U), and there the charge +1 lies 0.13 eV higher. The level (0/−1) isn't settled, since if the localised hole comes out too deep, it comes out too near the valence band. The crossing (0/−2) doesn't depend on that, and lies 1.02 eV above the valence-band top. At the level (−1/−2) the hole is localised on a single Cu (one with 3 Se neighbours). Its energy is taken from the orbital that it empties, in the distorted cell with that orbital filled, since r²SCAN would spread it out, and moves with the valence-band top from r²SCAN to HSE06.", "At a charge of −2, it has 3 Se at 2.31 to 2.37 Å and 1 As at 2.81 Å, where As had 3 Se at 2.39 to 2.45 Å, and lies 1.0 Å off the site. At a charge of 0, it has 3 Se at 2.26 to 2.35 Å, where As had 3 Se at 2.39 to 2.45 Å, and lies 0.9 Å off the site. At a charge of +2, it has 4 Se at 2.36 to 2.57 Å and 1 As at 2.88 Å, where As had 3 Se at 2.39 to 2.45 Å (of which 2 Se are now 3.91 to 4.01 Å away), and lies 2.0 Å off the site, and one Se atom has moved 1.9 Å towards the defect's site, and two Se have formed a bond of 2.38 Å. At a charge of −1 the defect has the localised hole. 45% of its orbital is on one Cu, with 34% in all on three Se nearby. The Cu's 3 bonds to Se, of 2.31 to 2.37 Å, change by between −0.05 and +0.02 Å. The Cu moves 0.26 Å relative to those neighbours.", "The following capture's numbers are only for information, and aren't settled, since the carrier is loosely trapped, and in an earlier test in GaN such a one's emission came out 0.8 eV too low, or 23% of its gap. At a charge of −1 the defect can capture an electron from the conduction-band bottom, which frees 0.60 eV. The atoms then move, by 4.6 amu^½ Å in mass-weighted distance, and give 0.20 eV to phonons, so the emission peaks at 0.40 eV. Of that relaxation, 0.06 eV is the correction for the cell's size, mostly for the ions' polarisation beyond it. The motion and its forces are only those within the cell. By the forces that set off that motion, the phonons' mean energy is 17 meV, and so the Huang–Rhys factor is 11. That makes the band 0.14 eV wide at half its height in the cold, and 0.24 eV at 300 K. The two states' parabolas cross 0.20 eV up, which is the classical barrier to capture without light. Any error in HSE06's gap passes into these energies.", "Where Cu has a partly filled d or f shell, its levels are less sure, since r²SCAN misplaces such a shell.", "These numbers aren't settled, and are only for information. With the Fermi level at the valence-band top, the formation energy came out at 1.99 eV at a charge of +4. Counted from the valence-band top, the runs put the level (0/−1) at 0.63 eV.", "With the Fermi level less than 0.28 eV below the conduction-band bottom its energy is below zero, so it would form until it had pushed the Fermi level back.", "At a charge of −4, where it isn't stable, the last carriers may be the band's own, which only so small a cell holds near the defect. The size correction reaches 1.9 eV in the first supercell, so the energy at a charge of −4 is less sure. In GaN, two holes that spread as far over their neighbours as this one still came out about 0.2 eV too deep, or 6% of its gap, in the larger supercell.", "The chemical potentials rest on energies at 0 K in r²SCAN+rVV10, by our DFT code, of the elements, the host and any competing phases, each relaxed within its symmetry and searched for lower magnetic states in small cells. Those phases were picked from lists of known and predicted crystals by earlier calculations and learned potentials' estimates, so one may have been missed. Unmeasured cells that seem to be only the host with a little of the guest weren't counted.", "The potentials depend on a compound of which our lists have no measured structure. If it isn't really so stable, the defect would usually cost less.", "At a charge of +2 it has moved so far that it is really an interstitial beside a vacancy."], "on HSE06": ["Our DFT code then relaxed the perfect cell and twelve of the defect's structures in HSE06, on the same lattice but without dispersion forces. The perfect cell's atoms moved by up to 0.03 Å, which gained 0.11 eV, and the defect's structures were given the same moves beforehand. The valence-band top and the gap of 2.04 eV are HSE06's by our DFT code for the crystal's own cell, whose atoms were relaxed likewise, but on a k-mesh and with its symmetry kept. That widened the gap by 0.04 eV.", "At each structure's end our DFT code searched for a lower electronic state, with the net spin free. The atoms were held in that search, so it can miss a state that is lower only once they have moved. At a charge of +4 it found a state 0.06 eV lower, with a net moment of 0.0 μB, which isn't counted, since a carrier is in a band or a wide orbital there, which gains too much by exchange with itself in so small a cell.", "At a charge of +1 the defect was also relaxed from the structure and spin that it has in DD-RSH-CAM, which gave no clearly lower state that it holds tightly. At a charge of 0 the defect was also relaxed from the structure and spin that it has in DD-RSH-CAM, which gave no clearly lower state that it holds tightly.", "With r²SCAN+rVV10, VASP also relaxed the states that are stable or nearly so in a larger supercell, of 120 atoms whose images lie 15.7 Å apart, and corrected them likewise. That changed their energies by −0.02 eV at +2, +0.02 eV at +1, −0.01 eV at 0, 0.00 eV at −1 and −0.03 eV at −2. In that cell they and the perfect crystal were last relaxed with four k-points in place of one, which by itself changed their energies by up to 0.02 eV, except that a state with a trapped or a widely spread carrier kept one, and takes that change from a state without it. HSE06 wasn't run in that cell, and its energies at those charges are given the same changes. Any other charge takes the change of the nearest one that was repeated without a trapped carrier. Where its own hole is spread and not trapped, that state takes the change of the one without it.", "As the Fermi level rises through the gap, the defect's charge goes from +2 to −1, then −2. (+2/−1) lies 0.60 eV above the valence-band top and 1.44 eV below the conduction-band bottom. It takes more than one electron at once, but there the charge +1 lies 0.03 eV higher and 0 lies 0.04 eV higher, so near that a negative U isn't shown. (−1/−2) lies 1.38 eV above the valence-band top and 0.66 eV below the conduction-band bottom.", "Counting from the valence-band top, the study from r²SCAN+rVV10's energies, in HSE06's gap of 2.00 eV on r²SCAN's structure, has (+2/0) at 0.40 eV; (0/−1) unsettled at 0.63 eV; (−1/−2) at 1.40 eV. That study's energy at a charge of −1 isn't plain r²SCAN's, whose self-interaction tends to spread a carrier. The trapped hole's energy is taken from its orbital, as calculated in the same structure without that carrier.", "At a charge of −2, it has 3 Se at 2.34 to 2.40 Å and 1 As at 2.85 Å, where As had 3 Se at 2.38 to 2.44 Å, and lies 0.9 Å off the site. At a charge of −1, with one unpaired electron and 58% of the atoms' spin on one Cu and one Se, it has 3 Se at 2.32 to 2.35 Å, where As had 3 Se at 2.38 to 2.44 Å, and lies 0.9 Å off the site. At a charge of +2, it has 4 Se at 2.40 to 2.63 Å and 1 As at 2.93 Å, where As had 3 Se at 2.38 to 2.44 Å (of which 2 Se are now 3.85 to 3.97 Å away), and lies 2.0 Å off the site, and one Se atom has moved 1.8 Å towards the defect's site, and two Se have formed a bond of 2.35 Å.", "At a charge of −4 it can rearrange, but the best such structure that was found misses being stable by 0.73 eV where it comes nearest: it has 3 Se at 2.34 to 2.40 Å, where As had 3 Se at 2.38 to 2.44 Å, and lies 1.0 Å off the site.", "The defect's own relaxation in HSE06 gained 0.07 eV at +4, 0.08 eV at +3, 0.07 eV at +2, 0.04 eV at +1, 0.04 eV at 0, 0.02 eV at −1, 0.04 eV at −2 and 0.06 eV at −4. With self-interaction taken out, the study in r²SCAN traps a hole 1.40 eV from the valence-band top, at a charge of −1. Methods can differ by half an eV or more on such a carrier, even on one structure.", "At a charge of −1 the defect can capture an electron from the conduction-band bottom, which frees 0.66 eV. The atoms then move, by 5.1 amu^½ Å in mass-weighted distance, and give 0.27 eV to phonons, so the emission peaks at 0.39 eV. Of that relaxation, 0.06 eV is the correction for the cell's size, mostly for the ions' polarisation beyond it. The motion and its forces are only those within the cell. By the forces that set off that motion, the phonons' mean energy is 18 meV, and so the Huang–Rhys factor is 15. That makes the band 0.17 eV wide at half its height in the cold, and 0.28 eV at 300 K. The two states' parabolas cross 0.14 eV up, which is the classical barrier to capture without light. Any error in HSE06's gap passes into these energies. Stiff modes rule the phonons' mean energy, so the Huang–Rhys factor is a lower bound. This isn't the light of a transition within Cu's own d or f shells, which wasn't calculated. This hybrid's light, as it's calculated here, wasn't checked against measurement. This capture's relaxation rests on one k-point in the first supercell, and has no usable check on more. ", "Where Cu has a partly filled d or f shell, its levels are less sure, since its starting structures and spins come from semilocal functionals, and a hybrid too can misplace such a shell.", "At a charge of +2 it has moved so far that it is really an interstitial beside a vacancy."], "on DD-RSH-CAM": ["Our DFT code then relaxed the perfect cell and twelve of the defect's structures in DD-RSH-CAM, on the same lattice but without dispersion forces. The perfect cell's atoms moved by up to 0.03 Å, which gained 0.12 eV, and the defect's structures were given the same moves beforehand. The valence-band top and the gap of 2.16 eV are DD-RSH-CAM's by our DFT code for the crystal's own cell, whose atoms were relaxed likewise, but on a k-mesh and with its symmetry kept. That widened the gap by 0.04 eV. DD-RSH-CAM's share of exact exchange falls from 100% at short range to 11% at long range, which is the inverse of the crystal's electronic permittivity, and is half way between at 0.4 Å.", "At each structure's end our DFT code searched for a lower electronic state, with the net spin free. The atoms were held in that search, so it can miss a state that is lower only once they have moved. At a charge of +4 the state that counts is that search's, with opposed moments and no net spin, and lies 0.50 eV below the state with no net spin from which the search began, which is part of its gain on relaxing.", "At a charge of +1 the defect was also relaxed from the structure and spin that it has in HSE06, which gave no clearly lower state that it holds tightly. At a charge of 0 the defect was also relaxed from the structure and spin that it has in HSE06, which gave no clearly lower state that it holds tightly.", "With r²SCAN+rVV10, VASP also relaxed the states that are stable or nearly so in a larger supercell, of 120 atoms whose images lie 15.7 Å apart, and corrected them likewise. That changed their energies by −0.02 eV at +2, +0.02 eV at +1, −0.01 eV at 0, 0.00 eV at −1 and −0.03 eV at −2. In that cell they and the perfect crystal were last relaxed with four k-points in place of one, which by itself changed their energies by up to 0.02 eV, except that a state with a trapped or a widely spread carrier kept one, and takes that change from a state without it. DD-RSH-CAM wasn't run in that cell, and its energies at those charges are given the same changes. Any other charge takes the change of the nearest one that was repeated without a trapped carrier. Where its own hole is spread and not trapped, that state takes the change of the one without it.", "As the Fermi level rises through the gap, the defect's charge goes from +2 to −1, then −2. (+2/−1) lies 0.60 eV above the valence-band top and 1.56 eV below the conduction-band bottom. It takes more than one electron at once (negative U), and there the charge +1 lies 0.10 eV higher and 0 lies 0.14 eV higher. (−1/−2) lies 1.69 eV above the valence-band top and 0.47 eV below the conduction-band bottom.", "Counting from the valence-band top, the study from r²SCAN+rVV10's energies, in HSE06's gap of 2.0 eV, has (+2/0) at 0.40 eV; (0/−1) unsettled at 0.63 eV; (−1/−2) at 1.40 eV. That puts (+2/0) 1.60 eV and (−1/−2) 0.60 eV below HSE06's conduction-band bottom. That study's energy at a charge of −1 isn't plain r²SCAN's, whose self-interaction tends to spread a carrier. The trapped hole's energy is taken from its orbital, as calculated in the same structure without that carrier.", "At a charge of −2, it has 3 Se at 2.38 to 2.43 Å, where As had 3 Se at 2.38 to 2.44 Å, and lies 0.9 Å off the site. At a charge of −1, with one unpaired electron and 77% of the atoms' spin on one Cu, it has 3 Se at 2.37 Å, where As had 3 Se at 2.38 to 2.44 Å, and lies 0.9 Å off the site. At a charge of +2, it has 4 Se at 2.45 to 2.66 Å, where As had 3 Se at 2.38 to 2.44 Å (of which 2 Se are now 3.82 to 3.97 Å away), and lies 1.9 Å off the site, and one Se atom has moved 1.8 Å towards the defect's site, and two Se have formed a bond of 2.34 Å.", "At a charge of −4 it can rearrange, but the best such structure that was found misses being stable by 0.59 eV where it comes nearest: it has 3 Se at 2.38 to 2.44 Å, where As had 3 Se at 2.38 to 2.44 Å, and lies 1.0 Å off the site.", "The defect's own relaxation in DD-RSH-CAM gained 0.62 eV at +4, 0.14 eV at +3, 0.13 eV at +2, 0.14 eV at +1, 0.28 eV at 0, 0.08 eV at −1, 0.09 eV at −2 and 0.11 eV at −4. With self-interaction taken out, the study in r²SCAN traps a hole 1.40 eV from the valence-band top, at a charge of −1. Methods can differ by half an eV or more on such a carrier, even on one structure.", "The following capture's numbers are only for information, and aren't settled, since one of its two states isn't counted as stable. At a charge of +2 the defect can capture an electron from the conduction-band bottom, which frees 1.46 eV. The atoms then move, by 10.3 amu^½ Å in mass-weighted distance, and give 0.71 eV to phonons, so the emission peaks at 0.75 eV. By the forces that set off that motion, the phonons' mean energy is 8 meV, and so the Huang–Rhys factor is 85. That makes the band 0.18 eV wide at half its height in the cold, and 0.45 eV at 300 K. The two states' parabolas cross 0.20 eV up, which is the classical barrier to capture without light. Any error in DD-RSH-CAM's gap passes into these energies. This capture is at the level (+2/+1), 0.70 eV above the valence-band top and 1.46 eV below the conduction-band bottom. That isn't among the levels above, since the state at a charge of +1 misses being stable by 0.10 eV where it comes nearest. In that state, with one unpaired electron and 62% of the atoms' spin on one As, it has 4 Se at 2.45 to 2.76 Å and 1 As at 2.92 Å, where As had 3 Se at 2.38 to 2.44 Å (of which 2 Se are now 3.76 to 3.96 Å away), and lies 1.9 Å off the site, and one Se atom has moved 1.8 Å towards the defect's site, and two Se have formed a bond of 2.35 Å.", "Where Cu has a partly filled d or f shell, its levels are less sure, since its starting structures and spins come from semilocal functionals, and a hybrid too can misplace such a shell."]}, "run_times": ["HSE06 single point, with a search for lower states, in our DFT code, 2 runs (60 atoms): 188 to 1,252 s each on 8 vCPUs (AMD EPYC, Intel Xeon).", "HSE06 relaxation, with a search for lower states, in our DFT code, 13 runs (60 atoms): 551 to 2,745 s each on 8 vCPUs (AMD EPYC, Intel Xeon).", "HSE06 band edges of the host in our DFT code, 2 runs (20 atoms): 55 to 74 s each on 16 vCPUs (AMD EPYC, Intel Xeon).", "HSE06 relaxation of the host's own cell in our DFT code (20 atoms): 133 s on 8 vCPUs (Intel Xeon).", "DD-RSH-CAM single point, with a search for lower states, in our DFT code, 2 runs (60 atoms): 779 to 827 s each on 8 vCPUs (AMD EPYC, Intel Xeon).", "DD-RSH-CAM relaxation, with a search for lower states, in our DFT code, 14 runs (60 atoms): 1,180 to 8,277 s each on 8 vCPUs (AMD EPYC, Intel Xeon).", "DD-RSH-CAM band edges of the host in our DFT code, 2 runs (20 atoms): 66 to 94 s each on 16 vCPUs (AMD EPYC, Intel Xeon).", "DD-RSH-CAM relaxation of the host's own cell in our DFT code (20 atoms): 84 s on 8 vCPUs (AMD EPYC).", "HSE06 single point of a reference in our DFT code, 2 runs (1 to 2 atoms): 14 to 110 s each on 8 vCPUs (AMD EPYC, Intel Xeon).", "r²SCAN+rVV10 single point, with a search for lower states, in our DFT code, 5 runs (60 atoms): 83 to 447 s each on 8 vCPUs (AMD EPYC, Intel Xeon).", "r²SCAN+rVV10 single point of a reference in our DFT code, 2 runs (1 to 2 atoms): 3 to 7 s each on 8 vCPUs (AMD EPYC, Intel Xeon)."]}